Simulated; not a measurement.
{"guest": "Al", "face": "NiSi₂(111)", "about": "Al in place of Si, from the face inwards. That bears on whether it gathers at the face of a growing film of NiSi2, or is buried in it. The face was cut from the crystal with a = 5.44 Å, with Si outermost.", "method": "Plane-wave PAW DFT in VASP 6.6.1, with its usual datasets at 450 eV. rev-vdW-DF2 made the structures, from the proposals of the learned potential PET-MAD. RPBE, BEEF-vdW and r²SCAN+rVV10 are single points on those, with all lengths scaled to each one's own lattice. The face is an ideal one, in a small cell with no other defect, and energies are electronic unless they say otherwise. The slab is Ni16Si32, 10.9 Å thick with its lowest 16 atoms held, in a cell of 0.51 nm² by 24.5 Å. Its k-mesh is 3×3 for structures and 5×5 for energies, which are extrapolated from a Gaussian smearing of 0.2 eV, and have a dipole correction. The slab's runs have no spin, and each state was tested for a magnet from one start in rev-vdW-DF2. Against rev-vdW-DF2's, lengths are +0.8% in RPBE, +0.3% in BEEF-vdW, -1.0% in r²SCAN+rVV10. The guest is counted from solid Al, and the atom that it replaces from solid Si, which needn't be in equilibrium with this compound.", "search": "One Si atom was replaced in each of 4 of its planes. At each site, PET-MAD relaxed 32 starts up to 1.5 Å off the site, and DFT the lowest one or two that stayed within 2.4 Å of it and left the other atoms on theirs. Any structure in which whole planes of the film had slid was set aside, even if lower, since these values are for the unfaulted film. The guest may be lower between the atoms, on top of the face, or where a neighbour has filled the site, none of which is sought here, and nor is any barrier.", "known_errors": ["Our check against measurements, mostly quoted ones, had only lone atoms in pure metals, with no halogen and only two on a lattice site. It added the interstitials' zero-point energies. For the deepest H's energy against the enthalpy of solution in the bulk, in 14 cases (H), rev-vdW-DF2 was off by a mean 0.11 eV (24% of their mean size), and by 21% in the changes between them, which met our mark. The first figure is 42% in RPBE, 52% in BEEF-vdW and 23% in r²SCAN+rVV10. For the face's state against the deepest, beside the enthalpy of segregation, in 15 cases (C, S, Si and H), rev-vdW-DF2 was off by a mean 0.29 eV (23% of their mean size), and by 56% in the changes between them, which missed our mark. The first figure is 25% in RPBE, 25% in BEEF-vdW and 30% in r²SCAN+rVV10. Those on a lattice site were off by 0.70 eV (50%) and 0.75 eV (79%), against measurements that we had marked beforehand as weak.", "In random samples, the differences between a case's states and tops moved by a mean 0.01 eV (1% of their mean size) and at most 0.10 eV, in 174 cases, with two more k-points each way in rev-vdW-DF2. Lone atoms' formation energies then moved by a mean 0.01 eV (1% of their mean size) and at most 0.14 eV, in 171 cases. The Bader charges' grid wasn't tested.", "Our DFT code, a second code with its own datasets, differed on the energies between states and tops by a mean 0.02 eV (1% of their mean size) and at most 0.14 eV, in 122 cases, and in r²SCAN+rVV10 by a mean 0.02 eV (1% of their mean size) and at most 0.15 eV, in 122 cases. It didn't repeat the formation energies.", "On lattice sites, a larger slab moved those differences in rev-vdW-DF2 by a mean 0.11 eV (13% of their mean size) and at most 0.53 eV, in 18 cases, and the formation energies by a mean 0.09 eV (5% of their mean size) and at most 0.59 eV, in 20 cases.", "Between the atoms, a larger slab moved those differences in rev-vdW-DF2 by a mean 0.08 eV (4% of their mean size) and at most 0.37 eV, in 9 cases, and the formation energies by a mean 0.05 eV (4% of their mean size) and at most 0.20 eV, in 9 cases.", "With three times the starts, on the same potential, 1 of 119 states and 1 of 15 tops were new or over 0.05 eV lower."], "sites": [{"site_under_the_outermost_atoms_Å": 0.0, "the_guest_lies": "in the site", "formation_energy_eV": {"rev-vdW-DF2": -0.32, "RPBE": -0.21, "BEEF-vdW": -0.26, "r²SCAN+rVV10": -0.29, "range": "0.11 eV, 41% of their mean size", "signs": "agree"}, "energy_over_that_at_4.6_Å_eV": {"rev-vdW-DF2": 0.47, "RPBE": 0.53, "BEEF-vdW": 0.52, "r²SCAN+rVV10": 0.56, "range": "0.09 eV, 17% of their mean size", "signs": "agree"}, "in_rev-vdW-DF2": {"move_off_the_site_Å": 0.11, "height_over_the_clean_face's_outermost_atoms_Å": 0.11, "nearest_neighbours_Å": {"Ni": [2.4, 2.4, 2.4], "Si": [2.7, 2.7, 2.7]}, "bader_charge_e": 1.39, "largest_move_of_a_film_atom_Å": 0.04, "it_and_its_neighbours_Å": "Al 0.00 0.00 0.11; Ni 0.00 -2.25 -0.72; Ni -1.95 1.13 -0.72; Ni 1.95 1.13 -0.72; Si -1.92 -1.11 -1.42; Si 1.92 -1.11 -1.42; Si 0.00 2.21 -1.42"}}, {"site_under_the_outermost_atoms_Å": 1.4, "the_guest_lies": "in the site", "formation_energy_eV": {"rev-vdW-DF2": -0.51, "RPBE": -0.46, "BEEF-vdW": -0.5, "r²SCAN+rVV10": -0.51, "range": "0.05 eV, 10% of their mean size", "signs": "agree"}, "energy_over_that_at_4.6_Å_eV": {"rev-vdW-DF2": 0.28, "RPBE": 0.28, "BEEF-vdW": 0.28, "r²SCAN+rVV10": 0.34, "range": "0.06 eV, 20% of their mean size", "signs": "agree"}, "in_rev-vdW-DF2": {"move_off_the_site_Å": 0.01, "height_over_the_clean_face's_outermost_atoms_Å": -1.45, "nearest_neighbours_Å": {"Ni": [2.38, 2.38, 2.38, 2.44], "Si": [2.65, 2.65, 2.65, 2.7, 2.7, 2.7]}, "bader_charge_e": 1.96, "largest_move_of_a_film_atom_Å": 0.07, "it_and_its_neighbours_Å": "Al 0.00 0.00 -1.45; Ni 0.00 2.25 -0.68; Ni -1.95 -1.13 -0.68; Ni 1.95 -1.13 -0.68; Ni 0.00 0.00 -3.89; Si 1.92 1.11 0.00; Si 0.00 -2.22 0.00; Si -1.92 1.11 0.00; Si 0.00 2.20 -3.01; Si 1.91 -1.10 -3.01; Si -1.91 -1.10 -3.01"}}, {"site_under_the_outermost_atoms_Å": 3.0, "the_guest_lies": "in the site", "formation_energy_eV": {"rev-vdW-DF2": -0.82, "RPBE": -0.77, "BEEF-vdW": -0.81, "r²SCAN+rVV10": -0.88, "range": "0.11 eV, 13% of their mean size", "signs": "agree"}, "energy_over_that_at_4.6_Å_eV": {"rev-vdW-DF2": -0.03, "RPBE": -0.03, "BEEF-vdW": -0.03, "r²SCAN+rVV10": -0.02, "range": "0.01 eV, of values near zero", "signs": "too near zero to tell"}, "in_rev-vdW-DF2": {"move_off_the_site_Å": 0.02, "height_over_the_clean_face's_outermost_atoms_Å": -3.02, "nearest_neighbours_Å": {"Ni": [2.38, 2.4, 2.4, 2.4], "Si": [2.71, 2.71, 2.71, 2.72, 2.72, 2.72]}, "bader_charge_e": 1.95, "largest_move_of_a_film_atom_Å": 0.09, "it_and_its_neighbours_Å": "Al 0.00 0.00 -3.02; Ni 0.00 0.00 -0.63; Ni 0.00 -2.26 -3.84; Ni -1.96 1.13 -3.84; Ni 1.96 1.13 -3.84; Si 1.92 1.11 -1.45; Si 0.00 -2.21 -1.45; Si -1.92 1.11 -1.45; Si 0.00 2.21 -4.60; Si 1.91 -1.10 -4.60; Si -1.91 -1.10 -4.60"}}, {"site_under_the_outermost_atoms_Å": 4.6, "the_guest_lies": "in the site", "formation_energy_eV": {"rev-vdW-DF2": -0.79, "RPBE": -0.74, "BEEF-vdW": -0.78, "r²SCAN+rVV10": -0.85, "range": "0.11 eV, 14% of their mean size", "signs": "agree"}, "in_rev-vdW-DF2": {"move_off_the_site_Å": 0.02, "height_over_the_clean_face's_outermost_atoms_Å": -4.6, "nearest_neighbours_Å": {"Ni": [2.41, 2.41, 2.41, 2.41], "Si": [2.69, 2.69, 2.69, 2.7, 2.7, 2.7]}, "bader_charge_e": 1.96, "largest_move_of_a_film_atom_Å": 0.07, "it_and_its_neighbours_Å": "Al 0.00 0.00 -4.60; Ni 0.00 2.27 -3.79; Ni 1.96 -1.13 -3.79; Ni -1.96 -1.13 -3.79; Ni 0.00 0.00 -7.01; Si -1.91 1.10 -3.06; Si 1.91 1.10 -3.06; Si 0.00 -2.21 -3.06; Si -1.91 -1.11 -6.15; Si 0.00 2.21 -6.15; Si 1.92 -1.11 -6.15"}}], "run_times": ["rev-vdW-DF2 single points on a crystal at several volumes in VASP, 3 runs (1 to 3 atoms): 364 to 471 s each on 16 vCPUs (AMD EPYC).", "RPBE single points on a crystal at several volumes in VASP, 3 runs (1 to 3 atoms): 19 to 51 s each on 16 vCPUs (AMD EPYC).", "BEEF-vdW single points on a crystal at several volumes in VASP, 3 runs (1 to 3 atoms): 347 to 430 s each on 16 vCPUs (AMD EPYC).", "r²SCAN+rVV10 single points on a crystal at several volumes in VASP, 3 runs (1 to 3 atoms): 100 to 367 s each on 16 vCPUs (AMD EPYC).", "a search with the learned potential PET-MAD, 5 runs (48 atoms): 31 to 59 s each on 16 vCPUs (AMD EPYC).", "rev-vdW-DF2 relaxation of a slab in VASP, with the learned potential PET-MAD choosing the steps, 6 runs (48 atoms): 267 to 515 s each on 16 vCPUs (AMD EPYC, Intel Xeon).", "rev-vdW-DF2 single point on a slab in VASP, with Bader's charges by critic2, 5 runs (48 atoms): 240 to 440 s each on 16 vCPUs (AMD EPYC, Intel Xeon).", "RPBE, BEEF-vdW and r²SCAN+rVV10 single points on a slab in VASP, 5 runs (48 atoms): 1,210 to 2,114 s each on 16 vCPUs (AMD EPYC, Intel Xeon).", "rev-vdW-DF2 test for spin in VASP, 5 runs (48 atoms): 510 to 1,765 s each on 16 vCPUs (AMD EPYC, Intel Xeon)."]}